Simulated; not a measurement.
{"formula": "Ca3PtSi3", "space_group": "C2/m", "property": "orbital make-up of the electronic states", "method": {"name": "r²SCAN, with Löwdin's projections of the states", "program": "our DFT code", "known_error": "In our tests on 61 crystals, our DFT code and VASP agreed within 0.05 eV on a centre and 1 point on a share nine times in ten, but another choice of orbitals often changes a share by 10 to 60% of itself, and typically moves a centre by 0.1 eV, or by 0.3 for an early metal's d and 0.7 for a metal's p."}, "notes": ["Our DFT code projects the states on free atoms' orbitals, made orthogonal by Löwdin's method, and our own script averages over energy, so counts and shares are approximate.", "A shell's centre is the mean energy of the middle 80% of its filled states, over all its element's atoms, and its marks are the means around their 10% and 90% points. Its count includes its share of the bonds, so a formally empty shell has one too.", "Energies are from the Fermi level, and states are counted down to −12 eV, or −17 for Si 3p. A shell may have gaps between its marks, so its centre is a mean and needn't be a level. Weight in a distant band can pull a mark far out, and the centre too.", "Densities of states are of both spins, and are converged to about 5%, except beside narrow peaks and in dips. Those at the Fermi level are averaged over about 0.1 eV, so beside a steep edge they take in its tail.", "The rest of the states lies in shells that aren't named, such as most elements' outer s, or in no orbital, as between the atoms. Most metals' empty p shells aren't projected on, so their neighbours' counts and shares take in part of that weight.", "The empty d shell of Ca is projected on for the shares, and not for the counts.", "The d shell of Ca is wide enough to take in part of the neighbours' states, so its weight at the Fermi level can be too high.", "These states are calculated without spin–orbit coupling, which would split Pt 5d."], "values": {"filled_shells": {"Pt 5d": {"electrons_per_atom": 9.1, "centre_eV": -3.71, "lower_mark_eV": -5.2, "upper_mark_eV": -1.9}, "Si 3p": {"electrons_per_atom": 3.5, "centre_eV": -2.6, "lower_mark_eV": -5.8, "upper_mark_eV": -0.6}}, "states_at_the_fermi_level_per_eV_per_atom": 0.29, "mean_states_per_eV_per_atom_in_ranges_from_the_fermi_level": {"−1.5 to 0 eV": 0.5, "−0.3 to 0 eV": 0.28, "0 to 0.3 eV": 0.31, "0 to 1.5 eV": 0.37}, "shares_at_the_fermi_level_percent": {"Si 3p": 43, "Ca 3d": 34, "Pt 5d": 12, "the rest": 11}, "states_at_the_fermi_level_per_eV_per_atom_of_its_element": {"Ca 3d": 0.22, "Pt 5d": 0.25, "Si 3p": 0.28}}, "structure": {"cell": {"a": 10.578, "b": 4.366, "c": 13.96, "beta": 111.01}, "sites": [["Ca", "4i", 0.0321, 0, 0.379], ["Ca", "4i", 0.103, 0, 0.9221], ["Ca", "4i", 0.248, 0, 0.2306], ["Pt", "4i", 0.2477, 0, 0.6042], ["Si", "4i", 0.3624, 0, 0.4624], ["Si", "4i", 0.3979, 0, 0.9237], ["Si", "4i", 0.4524, 0, 0.7682]], "relaxed_in": "r²SCAN", "starting_structure": "a calculated one from the Alexandria database"}, "ground_state": {"method": "r²SCAN", "program": "our DFT code", "energy_above_hull_meV_per_atom": 19, "magnetic_order": "none"}, "notes_on_the_results": {"notes": ["Within 1.5 eV of the Fermi level the density of states, per eV and atom and averaged over about 0.1 eV, is highest (0.69) at −1.20 eV. Within 1.5 eV of the Fermi level it is lowest (0.20) at +1.45 eV."]}, "run_times": {"this_property": ["Our DFT code, r²SCAN single point with density of states, 2 runs (14 atoms, 9×9×9 k-mesh, 17×17×17 k-mesh for the density of states): 3.3 to 4.0 min each on 16 vCPUs (AMD EPYC).", "Of these, the runs added for the analysis of the shells (methods run: r²SCAN) used 64 vCPU-minutes.", "Of these, the runs added for the analysis of the Fermi level (methods run: r²SCAN) used 53 vCPU-minutes.", "A calculation may also rest on runs that weren't added for it."]}}